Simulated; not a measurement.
{"formula": "FrAgPaSe3", "space_group": "Cmcm", "property": "refractive index and optical absorption", "method": {"name": "r²SCAN+rVV10 by independent particles, moved to HSE06's gap, without excitons, local fields, phonons or spin–orbit coupling", "program": "dft", "known_error": "We have no test on magnets, and in our tests on 54 other crystals with direct gaps over 1.2 eV, it missed the refractive index measured below the gap by 3% on average."}, "notes": ["Spin–orbit coupling, which is left out, splits a partly filled f shell, and may change the gap and this spectrum markedly.", "The onsets share the error of HSE06's gap. We have no test on such magnets, and in our tests on four magnetic dioxides of actinides HSE06 missed the measured gap by 0.3 eV on average.", "The remaining notes are on the crystal's structure and ground state.", "Nearly all the compounds of Fr from which the hull is built are copies of like elements' compounds, so a missing competing phase is likelier than usual.", "Few compounds of Pa have been made, so a missing competing phase is likelier than usual.", "A partly filled 5f shell has several states in r²SCAN, and a calculation can end in one that is up to 0.1 eV per atom above the lowest, with another gap and another ranking of the magnetic orders.", "r²SCAN puts the filled 5f levels of protactinium too high and the empty ones too low, so the real gap may be much wider than r²SCAN's.", "With spin–orbit coupling a gap in r²SCAN+rVV10 is usually too narrow, so it needn't be nearer the real one than the gap without.", "r²SCAN+rVV10 can choose the wrong magnetic order, or give one to a crystal that really has none."], "caution": "Some of these results are doubtful; see the notes after them.", "values": {"refractive_index_at_long_wavelengths": 2.27, "electronic_permittivity": 5.15, "refractive_index_at_589_nm": 2.37, "refractive_index_at_589_nm_by_polarisation": {"along a": 2.42, "along b": 2.23, "along c": 2.44}, "birefringence_at_long_wavelengths": 0.163, "birefringence_at_589_nm": 0.206, "abbe_number": null, "onset_of_direct_absorption_at_1_per_μm_eV": 2.72, "onset_above_band_gap_eV": 0.1, "onset_of_direct_absorption_at_10_per_μm_eV": 4.31, "direct_absorption_at_589_nm_per_μm": 0, "efficiency_of_an_ideal_solar_cell_0.5_μm_thick_by_direct_absorption_percent": 7.0}, "structure": {"cell": {"a": 4.285, "b": 15.914, "c": 10.982}, "sites": [["Fr", "4c", 0, 0.2553, 0.25], ["Ag", "4c", 0, 0.5416, 0.25], ["Pa", "4a", 0, 0, 0], ["Se", "4c", 0, 0.9422, 0.25], ["Se", "8f", 0, 0.3806, 0.5405]], "relaxed_in": "r²SCAN+rVV10", "starting_structure": "a guess, made by putting other elements into another crystal's structure, with its cell estimated from like compounds, by learned potentials and a fit to DFT's volumes"}, "ground_state": {"method": "r²SCAN+rVV10", "program": "dft", "energy_above_hull_meV_per_atom": 5, "magnetic_order": "antiferromagnetic"}, "notes_on_the_results": {"notes": ["Every transition is moved up by 1.78 eV, which makes the least direct gap 2.64 eV, as in HSE06. That is also its band gap, to within 0.02 eV.", "The transition across r²SCAN+rVV10's least direct gap is forbidden or nearly so: its Kane energy 2|p|²/m is under 0.01 eV. No transition at that point up to 3.0 eV higher has a mean Kane energy of 1 eV.", "Some polarisation reaches 1 per μm at 2.64 eV, and at 3.38 eV all of them do, a spread of 0.75 eV. By axis, it is first reached at 2.74 eV along a, 3.36 eV along b and 2.64 eV along c. In between, the strongest absorption falls back to 0.56 per μm, at 2.99 eV.", "Up to 10 eV, the mean ε₂, smoothed by 0.1 eV, has peaks of 0.37 at 3.1 eV, 6.8 at 5.4 eV, 6.8 at 6.5 eV and 6.1 at 8.1 eV.", "The mean index rises by 0.0959 from 656 to 486 nm, for an Abbe number of 14.3, which doesn't count, since the crystal absorbs at or near those wavelengths.", "Sunlight (AM1.5G) offers 4.8 mA/cm² above the band gap of 2.62 eV, of which a film 500 nm thick on a mirror, with no reflection at its front, absorbs 3.3. With only the radiative loss of a perfect absorber with that gap, a film's efficiency would be 7.0%. That is as uncertain as the absorption near the edge.", "The shift exceeds the gap that it corrects, so the strength of the absorption near the edge is uncertain. Where that absorption is strong, the index is uncertain too, even at long wavelengths. In a magnet one shift for all transitions is crude, and those within an ion's own shell, which colour many such crystals, are missing. With Pa, spin–orbit coupling could lower the edge by anything from almost nothing to about 1.2 eV, and no value from this spectrum is corrected for that. If p, d or f levels of Pa form a band edge, spin–orbit coupling mixes them, which can brighten a weak or forbidden transition, though not one that parity forbids, and can shrink the spread between polarisations. r²SCAN+rVV10 misplaces the f levels of Pa, so the transitions from or to them are unreliable.", "The remaining notes are on the crystal's structure and ground state.", "The ground state's moments on protactinium are the spins alone, without the orbital moments that spin–orbit coupling brings. The real moments on protactinium, and their order, may be quite different, or they may vanish.", "The ground state's band edges weren't searched for again with spin–orbit coupling, so its gap with that may be too wide."]}, "run_times": {"this_property": ["HSE06 single point with band energies, 2 runs (24 atoms, 6 k-points, bands at 3 k-points, spin-polarised): 13 to 18 min each on 32 vCPUs (Intel Xeon).", "PBEsol+U single point, 2 runs (24 atoms, 4 k-points, spin-polarised): 42 s to 11 min each on 4 vCPUs (Intel Xeon).", "PBEsol+U search for the lowest filling of the orbitals (24 atoms, 4 k-points, spin-polarised, light settings): 6.9 min on 4 vCPUs (Intel Xeon).", "r²SCAN+rVV10 single point with independent-particle optics, 2 runs (24 atoms, 60 k-points, spin-polarised): 7.7 min (1 k-point for the optics, 87 empty bands) and 1.8 h (178 empty bands, k·p interpolation between the k-points) on 16 vCPUs (Intel Xeon).", "Together these used 49 vCPU-hours."]}}